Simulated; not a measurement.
{"formula": "BaRhSn3", "space_group": "I4mm", "property": "relaxed structure and formation energy", "method": {"name": "r²SCAN", "program": "dft", "known_error": "On alloys and other crystals with few anions or none in our tests, it missed measured formation enthalpies by 0.05 eV per atom and volumes by 1.5% on average. Its competing phases and elements may have used one too. Put on one zero, their energies agreed within 0.13 meV per atom in nine of ten, but about one magnetic run in fifty ended in another state."}, "notes": ["A learned potential took the relaxation's first steps, and DFT finished it. No distortion of lower symmetry was looked for, except any that an order of spins or orbitals brings, so the crystal may be unstable against one.", "The values with spin–orbit coupling rest on a further run, with no atom moved. All the others leave it out.", "The hull is built from a list of measured and predicted phases of these elements, in the same method. Most of those were relaxed by a learned potential and then loosely by DFT, which in a few left the potential's cell as it was.", "In our tests the cohesive energies of 22 transition metals missed by 0.4 eV per atom on average, and a compound carries its elements' errors in proportion.", "The states at the Fermi level are averaged over about 0.1 eV.", "A label such as Sn1 counts that element's sites, in the structure's order.", "The formation energy is relative to bcc Ba, fcc Rh and grey Sn.", "Our list of phases has no other structure of this formula, so none was compared.", "r²SCAN puts grey tin, the reference for Sn, about 0.1 eV per atom too far below white tin, the metal (against the real difference in Mehl et al., arXiv:2010.07168). So a metal's formation energy can be about 0.1 eV too high for each Sn atom, as our fit to measured intermetallics also finds, with a wide scatter. That changes its energy above the hull only where elemental Sn is a competing phase."], "structure": {"cell": {"a": 4.882, "c": 11.161}, "sites": [["Ba", "2a", 0, 0, 0], ["Rh", "2a", 0, 0, 0.3443], ["Sn", "2a", 0, 0, 0.5766], ["Sn", "4b", 0, 0.5, 0.2502]], "relaxed_in": "r²SCAN", "before_relaxation": {"source": "a calculated one, made by putting other elements into a structure from the Materials Project or the Crystallography Open Database and relaxing it with the learned potential PET-OMat", "space_group": "I4mm", "cell": {"a": 4.932, "c": 11.243}, "sites": [["Ba", "2a", 0, 0, 0], ["Rh", "2a", 0, 0, 0.3419], ["Sn", "2a", 0, 0, 0.5741], ["Sn", "4b", 0, 0.5, 0.2495]]}}, "values": {"formation_energy_eV_per_atom": -0.647, "energy_above_hull_meV_per_atom": 0, "cohesive_energy_eV_per_atom": 4.1, "band_gap_eV": 0.0, "states_at_fermi_level_per_eV_per_atom": 0.38, "unenhanced_sommerfeld_coefficient_mJ_per_K2_per_mol_of_atoms": 0.89, "density_g_per_cm3": 7.45, "volume_Å3_per_atom": 26.6, "magnetic_order": "none", "formation_energy_with_spin_orbit_eV_per_atom": -0.646, "band_gap_with_spin_orbit_eV": 0.0, "states_at_fermi_level_with_spin_orbit_per_eV_per_atom": 0.38, "dimensions_of_bonding": 3, "is_polar": true, "nearest_neighbours_Å": {"Rh–Sn": 2.59, "Ba–Sn": 3.56}, "neighbours": {"Ba": "12 Sn (4 at 3.56 and 8 at 3.71 Å) and 5 Rh (1 at 3.84 and 4 at 3.86 Å)", "Rh": "5 Sn (1 at 2.59 and 4 at 2.66 Å) and 5 Ba (1 at 3.84 and 4 at 3.86 Å)", "Sn1": "1 Rh at 2.59 Å, 4 Sn at 3.12 Å and 4 Ba at 3.56 Å", "Sn2": "2 Rh at 2.66 Å (133° apart), 6 Sn (2 at 3.12 and 4 at 3.45 Å) and 4 Ba at 3.71 Å"}, "lowest_mixture_of_other_formulas": [{"formula": "BaRh4Sn6", "space_group": "I-42m", "share_of_atoms": 0.55, "formation_energy_eV_per_atom": -0.567, "structure_is_from": "OQMD"}, {"formula": "BaSn2", "space_group": "P-3m1", "share_of_atoms": 0.45, "formation_energy_eV_per_atom": -0.696, "structure_is_from": "the Materials Project"}], "energy_above_that_mixture_meV_per_atom": -22}, "notes_on_the_results": {"notes": ["The relaxed crystal is itself among the listed phases, one built by analogy with a form of BaRhGe₃.", "No lower state came from starting with parallel or opposed spins."]}, "run_times": {"relaxation_and_ground_state": ["r²SCAN single point, 8 runs: from 9 s (5 atoms, 75 k-points, spin-polarised) to 26 s (10 atoms, 128 k-points, spin-polarised, light settings) on 4 vCPUs (AMD EPYC), summing to 2.0 min.", "r²SCAN single point (10 atoms, 128 k-points, spin-polarised, light settings): 10 s on 16 vCPUs (AMD EPYC).", "r²SCAN relaxation, 2 runs (5 atoms, 4 steps): 18 s (288 k-points) and 24 s (600 k-points) on 4 vCPUs (AMD EPYC).", "r²SCAN single point with band energies (5 atoms, 400 k-points, bands at 153 k-points): 29 s on 4 vCPUs (AMD EPYC).", "r²SCAN single point with density of states (5 atoms, 147 k-points, 1,176-point k-mesh for the density of states): 19 s on 4 vCPUs (AMD EPYC).", "r²SCAN+SOC single point with density of states (5 atoms, 147 k-points, 1,176-point k-mesh for the density of states): 24 s on 16 vCPUs (AMD EPYC).", "Together these used 23 vCPU-minutes."]}}